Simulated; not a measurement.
{"formula": "Sr4InBi", "space_group": "Pmmn", "property": "optical response and colour of a metal", "method": {"name": "r²SCAN", "program": "dft", "known_error": "In our tests on 21 metals, its reflectance near 633 nm missed the measured one by 4 percentage points in the median, but by 19 to 28 in copper, TiN and AuAl₂, and in an earlier test by 38 in VN."}, "notes": ["The spectrum is that of independent particles, without local fields or spin–orbit coupling. The free electrons' damping isn't calculated, but taken as 0.1 eV. The transitions between bands are smeared by 0.1 eV, and their lifetimes, which would smooth peaks and dips, are left out.", "A reflectance is a flat surface's at normal incidence, and the colour is that of its mirror reflection in daylight. They and ε are means over polarisations. The film is free-standing and has that mean ε, and the sunlight is AM1.5G. The sphere is far smaller than the wavelength, and a value for a range is a mean over photon energy. The dip is the lowest clear local minimum from 390 to 750 nm, and its place is only rough."], "caution": "Some of these results are doubtful; see the notes after them.", "structure": {"origin_choice": 2, "cell": {"a": 5.788, "b": 7.797, "c": 10}, "sites": [["Sr", "2a", 0.25, 0.25, 0.0905], ["Sr", "2b", 0.25, 0.75, 0.4199], ["Sr", "4e", 0.25, 0.5018, 0.7376], ["In", "2a", 0.25, 0.25, 0.4158], ["Bi", "2b", 0.25, 0.75, 0.079]], "relaxed_in": "r²SCAN", "starting_structure": "a calculated one from the Alexandria database"}, "values": {"unscreened_plasma_energy_of_free_electrons_eV": null, "polarisation_of_plasmon_and_onset": "none, as they are those of the mean ε", "lowest_plasmon_eV": null, "interband_onset_eV": null, "reflectance_percent": {"450 nm": 41, "550 nm": 40, "633 nm": 46, "650 nm": 47}, "permittivity_at_633_nm": {"ε1": 0.61, "ε2": 14}, "dip_in_reflectance": {"wavelength_nm": 520, "reflectance_percent": 39}, "interband_ε2": {"0.5 eV": 14, "0.75 eV": 15, "1 eV": 18, "1.25 eV": 21, "1.5 eV": 20, "2 eV": 13, "3 eV": 11, "5 eV": 4.7}, "colour_CIELAB": {"L*": 70, "a*": 5, "b*": 1, "C*": 5}, "sunlight_absorbed_by_an_opaque_piece_percent": 54, "daylight_through_a_10_nm_film_percent": 38, "width_of_hyperbolic_range_eV": 0.0, "absorption_of_a_small_sphere_in_water_um2_per_um3": {"400 to 700 nm": 19, "700 to 1350 nm": 5.4}, "mean_interband_ε2_from_800_to_2500_nm": 18}, "ground_state": {"method": "r²SCAN", "program": "dft", "energy_above_hull_meV_per_atom": 54, "magnetic_order": "none"}, "notes_on_the_results": {"notes": ["In this method it is a semimetal, whose few free carriers depend on how the Fermi level is smeared. Their plasma energy comes out about 1.0 eV (1.2 along a, 1.0 along b and 0.9 along c), which is too rough to count as a value, and the plasmon gets none either.", "Up to 8 eV, the mean ε₂ of the transitions between bands has a local peak of 21 at 1.3 eV. It is already over 1 at 0.3 eV, the lowest energy that is looked at, so no onset is given.", "At 633 nm, by axis, ε is 2.6 + 12i along a, 1.5 + 13i along b and −2.2 + 16i along c. Depending on the polarisation, it reflects 42% along a, 44% along b and 53% along c, a contrast of 11 points.", "The absorption of a small sphere of it in water has no strong, clear peak between 0.5 and 5 eV, but rises to 104 μm² per μm³ by 5 eV. The sphere's plasmon needs ε₁ near −3.5 and a small ε₂.", "From 2.42 eV to 3.25 eV, ε₁ is negative for one polarisation and positive for another, and that is the widest of several such stretches. But to count as hyperbolic it has to be larger in size than ε₂ in both, and no such range is 0.05 eV wide. Within that stretch it comes nearest at 2.60 eV, where ε is 5.5 + 12i along a, 2.8 + 9.5i along b and −1.5 + 10i along c."]}, "run_times": {"this_property": ["r²SCAN single point with independent-particle optics (12 atoms, 144 k-points, 72-point k-mesh for the optics, 228 bands, k·p interpolation between the k-points): 3.3 min on 4 vCPUs (AMD EPYC)."]}}